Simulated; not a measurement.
{"formula": "Bi4Si3O12", "space_group": "I-43d", "property": "the elastic constants, and the bulk, shear and Young's moduli", "method": {"name": "small strains, starting from the crystal as relaxed in optB86b-vdW", "program": "VASP 6.6.1", "run_in": "optB86b-vdW", "as_run": ["VASP strained the relaxed crystal, in optB86b-vdW."], "in_general": "The cell is strained slightly along each independent direction, its atoms are relaxed, and the elastic constants are read from the stresses, in the ground state's own method and magnetic order. The moduli are Hill's means for a dense polycrystal at 0 K. They say how a perfect crystal gives at first, and nothing of when it yields or breaks. Our DFT code, VASP or ABINIT gives the forces and stresses, and our own scripts fit the constants to them. Outside our DFT code they also relax the atoms, and they correct VASP's stress for its cutoff."}, "notes": ["VASP strained the relaxed crystal, in optB86b-vdW."], "values": {"bulk_modulus_in_GPa": 68, "shear_modulus_in_GPa": 53, "Young's_modulus_in_GPa": 126}, "structure": {"cell": {"a": 10.312}, "sites": [["Bi", "16c", 0.0812, 0.0812, 0.0812], ["Si", "12a", 0.375, 0, 0.25], ["O", "48e", 0.0385, 0.1196, 0.6896]], "relaxed_in": "optB86b-vdW", "starting_structure": "a measured one from the Crystallography Open Database"}, "notes_on_the_results": {"notes": ["Elastic constants in GPa (atoms relaxed under strains of about 1%): C₁₁ = 146, C₁₂ = 29.0, C₄₄ = 50.0.", "A polycrystal, by Hill's mean: bulk modulus 67.9 GPa, shear modulus 53.1 GPa, Young's modulus 126 GPa, Poisson's ratio 0.19."]}, "run_times": {"this_calculation": ["The learned potential PET-OMat, finite-difference Hessian to precondition DFT's relaxation, 3 runs (38 atoms): 5 to 10 s each on 4 vCPUs (AMD EPYC), summing to 24 s.", "VASP, optB86b-vdW relaxation in a fixed cell for the elastic constants, 3 runs (38 atoms, 32 k-points): from 5.1 min (3 steps) to 14 min (4 steps) on 32 vCPUs (AMD EPYC), summing to 26 min.", "Together these used 14 vCPU-hours."]}}